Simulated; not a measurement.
{"formula": "BiCrSnO6", "space_group": "P4_2nm", "property": "Mössbauer parameters", "of": {"nucleus": "119Sn"}, "method": {"name": "r²SCAN", "program": "dft", "known_error": "In our tests its isomer shifts missed 27 measured ones by 0.12 mm/s on average, and its splittings were typically a quarter off, and too large for tin(II)."}, "notes": ["Those differ slightly, which adds to the error of any difference between the runs, and can by itself fail a check.", "The parameters are for atoms at rest. Velocities are for the γ ray of 23.87 keV. They are calculated without the U, on the structure and in the magnetic order that r²SCAN+U gave. The splitting has the sign of eQVzz, for the excited level's tabulated quadrupole moment Q of −132 mb (Stone, IAEA, INDC(NDS)-0833, 2021).", "The hyperfine field rests on the calculated magnetic order, leaves out its orbital and dipolar parts, and isn't given as a value. At Sb in Pd₂MnSb it was 15% too large (Phys. Rev. C 13, OSTI 7362589).", "The isomer shift is against CaSnO₃ or SnO₂, from the density at the nucleus by a straight line that is fitted to the measured shifts of 27 sites. How well it ranks similar crystals hasn't been tested.", "Spin–orbit coupling is left out, which can move the gradients at and beside Bi and Sn. In our tests it moved some heavy elements' by next to nothing, and Bi's in Bi₂Se₃ by over half.", "The gradients are those of the magnetic state, whose order, uneven filling of the orbitals or slight distortion can give a site a gradient or an asymmetry that the structure's symmetry forbids.", "Where the asymmetry is near 1, the signs and Vzz's axis say little.", "The remaining notes are on the crystal's structure and ground state.", "In our tests on oxides, the gap in r²SCAN with a U missed measured ones by 0.5 eV on average, and was about as often too wide as too narrow.", "r²SCAN+U can choose the wrong magnetic order, or give one to a crystal that really has none."], "caution": "The crystal's structure or ground state is in some doubt; see the notes after the results.", "values": {"sites": {"Sn": {"isomer_shift_mm_per_s": 0.1, "quadrupole_splitting_mm_per_s": 0.5, "Vzz_1e21_V_per_m2": -5.27, "asymmetry": 0.94, "Vzz_axis": "along c", "contact_hyperfine_field_T": null}}}, "structure": {"cell": {"a": 4.735, "c": 9.557}, "sites": [["Bi", "2a", 0, 0, 0], ["Cr", "2a", 0, 0, 0.3334], ["Sn", "2a", 0, 0, 0.6674], ["O", "4c", 0.1861, 0.1861, 0.4964], ["O", "4c", 0.1921, 0.1921, 0.1744], ["O", "4c", 0.2016, 0.2016, 0.8306]], "relaxed_in": "r²SCAN+U (U = 1 eV on Cr)", "starting_structure": "a calculated one from the Alexandria database"}, "ground_state": {"method": "r²SCAN+U", "program": "dft", "energy_above_hull_meV_per_atom": 82, "magnetic_order": "antiferromagnetic"}, "notes_on_the_results": {"notes": ["At Sn the calculation gives a contact hyperfine field of size 11.7 T.", "By Löwdin's projections, Sn's valence shell holds 0.82 s and 1.45 p electrons, of which the p orbital along the axis of Vzz holds 0.49 electrons, and the two across it 0.48 each on average. These counts move charge from anions to cations, so they compare only between sites with like neighbours, and to about 0.03 electron. In our tests an imbalance of under 0.2 electron followed the gradient poorly. In a few test crystals an s electron was worth about +3.6 mm/s of shift, and a p electron −0.4.", "The remaining notes are on the crystal's structure and ground state.", "The ground state's band edges weren't searched for again with spin–orbit coupling, so its gap with that may be too wide."]}, "run_times": {"this_property": ["r²SCAN single point (36 atoms, 32 k-points, spin-polarised): 35 s on 4 vCPUs (AMD EPYC).", "r²SCAN single point (36 atoms, 100 k-points, spin-polarised): 47 s on 16 vCPUs (AMD EPYC).", "r²SCAN single point with electric field gradients (36 atoms, 100 k-points, spin-polarised): 30 s on 16 vCPUs (AMD EPYC).", "r²SCAN single point (36 atoms, 100 k-points, spin-polarised): 53 s on 16 vCPUs (Intel Xeon).", "Together these used 37 vCPU-minutes."]}}